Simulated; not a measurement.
{"formula": "Rb3CrPu2Se6", "space_group": "C2/m", "property": "a calculation that gave no result", "of": {"calculation": "an absorption spectrum", "settings": {"gap": "HSE06", "wavelength": 589, "thickness": 500}}, "method": {"name": "an absorption spectrum, for the crystal as relaxed in r²SCAN+rVV10", "program": "dft"}, "notes": ["The remaining notes are on the crystal's structure and ground state.", "A partly filled 5f shell has several states in r²SCAN, and a calculation can end in one that is up to 0.1 eV per atom above the lowest, with another gap and another ranking of the magnetic orders.", "The ground state's two gaps alone don't show whether spin–orbit coupling has inverted the bands.", "Without a U, the gap in r²SCAN+rVV10 of a compound with moments on an open d shell can be several times too narrow.", "r²SCAN+rVV10 can choose the wrong magnetic order, or give one to a crystal that really has none."], "caution": "The crystal's structure or ground state is in some doubt; see the notes after the results.", "structure": {"cell": {"a": 7.161, "b": 12.602, "c": 8.188, "beta": 107.34}, "sites": [["Rb", "2a", 0, 0, 0], ["Rb", "4g", 0, 0.3257, 0], ["Cr", "2d", 0, 0.5, 0.5], ["Pu", "4h", 0, 0.165, 0.5], ["Se", "4i", 0.2588, 0, 0.6942], ["Se", "8j", 0.2149, 0.3478, 0.6883]], "relaxed_in": "r²SCAN+rVV10", "starting_structure": "a calculated one from the Alexandria database"}, "ground_state": {"method": "r²SCAN+rVV10", "program": "dft", "energy_above_hull_meV_per_atom": 46, "magnetic_order": "ferromagnetic", "kind_of_order_is_decided_in_this_method": false}, "notes_on_the_results": {"notes": ["The electrons settled in another state when the spectrum was calculated.", "The remaining notes are on the crystal's structure and ground state.", "The ground state's moments on plutonium are the spins alone, without the orbital moments that spin–orbit coupling brings. The real moments on plutonium, and their order, may be quite different, or they may vanish.", "The magnetic order is undecided, since the states that were compared may fill their orbitals differently."]}, "run_times": {"this_calculation": ["r²SCAN+rVV10 single point with independent-particle optics (12 atoms, 108 k-points, 1 k-point for the optics, 45 empty bands, spin-polarised): 11 min on 16 vCPUs (Intel Xeon)."]}}